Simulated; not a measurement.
{"formula": "MgFe2PdO6", "space_group": "R3", "property": "magnetocrystalline anisotropy and orbital moments", "method": {"name": "r²SCAN with spin–orbit coupling, in the projected form, by second variation, without the spins' canting", "program": "dft", "known_error": "On insulators with first-row d³ or high-spin d⁵ ions in our tests, it missed the measured anisotropy by up to 0.35 meV per magnetic atom. On eight of those in the DFT code, second variation missed by up to 0.13 meV, which was half of that crystal's measured value, and gave the wrong sign for one with a tiny anisotropy. r²SCAN has no unique form for spins that can tilt. On 60 random magnets with small cells, in the DFT code but with older PAW data and coarser k-meshes, the spin–orbit part in its multicollinear form, which we trust less, differed from the projected form's by a median of 21%, and had the other sign for 6."}, "notes": ["In the calculated order, spins are parallel out to 3.01 Å, and opposed in all of the Fe1–Fe2 pairs at 3.95 Å and in none of the Fe1–Fe1 pairs at 5.09 Å. An element's sites are numbered as they come in the structure. The real crystal's pattern can be another.", "The anisotropy is for 0 K, and includes the dipolar energy. We haven't tested the orbital moments against measurements.", "The remaining notes are on the crystal's structure and ground state.", "In our tests on oxides, the gap in r²SCAN with a U missed measured ones by 0.5 eV on average, and was about as often too wide as too narrow.", "r²SCAN+U can choose the wrong magnetic order, or give one to a crystal that really has none."], "caution": "Some of these results are doubtful; see the notes after them.", "values": {"anisotropy_constant_MJ_per_m3": 0.032, "anisotropy_energy_meV_per_magnetic_atom": 0.01, "easy_axis": "c", "direction_is_clear_of_the_known_error": false, "orbital_moments_μB": {"spins along c": {"Fe1": 0.018, "Fe2": 0.017, "Pd": -0.003, "O1": 0.005, "O2": 0.003}, "spins along a": {"Fe1": 0.017, "Fe2": 0.016, "Pd": 0.004, "O1": 0.003, "O2": 0.003}}}, "structure": {"cell": {"a": 5.089, "c": 13.796}, "sites": [["Mg", "3a", 0, 0, 0], ["Fe", "3a", 0, 0, 0.2067], ["Fe", "3a", 0, 0, 0.493], ["Pd", "3a", 0, 0, 0.6968], ["O", "9b", 0.03, 0.3561, 0.7712], ["O", "9b", 0.0375, 0.6759, 0.2694]], "relaxed_in": "r²SCAN+U (U = 2.5 eV on Fe)", "starting_structure": "a calculated one, made by putting other elements into a structure from the Materials Project or the Crystallography Open Database and relaxing it with the learned potential PET-OMat"}, "ground_state": {"method": "r²SCAN+U", "program": "dft", "energy_above_hull_meV_per_atom": 34, "magnetic_order": "antiferromagnetic"}, "notes_on_the_results": {"notes": ["Spin–orbit coupling is added to the collinear state by second variation. In r²SCAN the spin moments within atomic spheres are Fe1 ±3.79, Fe2 ±3.82, O1 ±0.18, O2 ±0.17 μB. This calculation leaves out the U, so its moments and gap differ from the ground state's. Without spin–orbit coupling, and on a rough k-mesh, the gap is about 1.1 eV.", "The easy axis comes out as c. Spins at right angles to it, along a, cost 0.0103 meV per magnetic atom more, so K = 0.0320 MJ/m³, to within about 0.0002 from the k-points and their smearing. K is less than semilocal functionals usually miss by in an insulator, so which direction is easier isn't settled.", "In meV per magnetic atom, the energy along a less that along c is made of +0.210 from spin–orbit coupling in second variation and −0.200 from the dipolar fields between the atoms (without a sample's shape). Half the change in each element's spin–orbit energy is Mg +0.000, Fe +0.094, Pd +0.117, O −0.008. That splits what two elements cause together equally between them, and would add up to the first part if second order were exact.", "Orbital moments are means over a site's atoms, projected on orthogonalised (Löwdin) atomic orbitals, in second variation, and positive where parallel to the atom's spin.", "The dipolar part is summed over the spin density of the run without spin–orbit coupling. It leaves out each atom's field on itself, taking an atom to be all the points that lie nearest to it. With touching spheres as the atoms, it would be −0.194 meV per magnetic atom, in place of −0.200.", "In its projected form, r²SCAN sees the spin density only along the direction that is being tested, so a tilt of the spins away from that direction has no exchange field. Symmetry lets the spins cant when they lie along some of these directions. The projected form leaves out the energy of that canting, which can exceed the whole anisotropy, and reverse its sign. Second variation in the multicollinear form, which includes canting but can also give an ion a false anisotropy, above all one of spin ½, would make the whole energy along a less that along c −0.0324 meV per magnetic atom, in place of +0.0103, and a the easiest direction.", "The finest k-mesh has 392 points, with a smearing of 0.05 eV. The directions are compared by their free energies at that smearing. The PAW data and the cutoff, of 594 eV, are the defaults of the DFT code."]}, "run_times": {"this_property": ["r²SCAN single point (20 atoms, 49 k-points, spin-polarised): 36 s on 4 vCPUs (Intel Xeon).", "NumPy and SciPy, dipolar sum over the spin density: 20 s on 4 vCPUs (Intel Xeon).", "r²SCAN single point with force-theorem magnetic anisotropy, continued from the converged state, 3 runs (20 atoms, 49 k-points, spin-polarised): from 1.9 min to 8.2 min (392-point k-mesh for the non-self-consistent bands) on 4 vCPUs (Intel Xeon), summing to 17 min.", "Together these used 73 vCPU-minutes."]}}